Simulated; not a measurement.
{"formula": "FeAl6", "space_group": "Cmcm", "property": "vacancy", "of": {"defect": "Al vacancy", "site": ["Al", "8f", 0, 0.3524, 0.0984], "charge": 0}, "method": {"name": "r²SCAN supercell, relaxed in a fixed cell", "program": "dft", "known_error": "In 25 pure metals the vacancy's energy was 0.3 eV from the measured one on average and up to 1.1 eV off; no alloy or metallic compound was checked, and of magnetic compounds only two oxides, whose O vacancies were 0.3 and 0.9 eV too high."}, "notes": ["It is in a supercell of 56 atoms that repeats every 9.8 Å.", "An element's sites are numbered in the order in which the structure lists them.", "The remaining notes are on the crystal's structure and ground state.", "r²SCAN puts the magnetic metals Cr, Fe and Co too low in energy beside many of their compounds, so one that has been made can seem unstable, most of all where that element is among its competing phases."], "caution": "Some of these results are doubtful; see the notes after them.", "structure": {"cell": {"a": 7.38, "b": 6.408, "c": 8.682}, "sites": [["Fe", "4c", 0, 0.0386, 0.25], ["Al", "8e", 0.1767, 0, 0], ["Al", "8f", 0, 0.3524, 0.0984], ["Al", "8g", 0.1819, 0.7088, 0.25]], "relaxed_in": "r²SCAN", "starting_structure": "a calculated one from the Materials Project"}, "values": {"formation_energy_with_its_atom_put_in_its_element_eV": 0.4, "the_same_with_no_atom_moved_eV": 0.89, "element_as": "fcc Al (space group Fm-3m)", "change_of_net_moment_muB": 0.0}, "ground_state": {"method": "r²SCAN", "program": "dft", "energy_above_hull_meV_per_atom": 6, "magnetic_order": "none"}, "notes_on_the_results": {"notes": ["Of the sites that DFT relaxed, the cheapest is Al2.", "Relaxing moves the nearest atoms: 1 Fe by 0.07 Å outwards; 8 Al by 0.03 to 0.29 Å inwards.", "A learned potential (PET-OMat) gave DFT its first guesses, and found no other low minimum by pushing the atoms around this vacancy. From the undistorted crystal, DFT reached the same energy. Also relaxed: Al1, 0.72 eV higher (its largest move is Al's 0.20 Å); Al3, 0.88 eV higher (its largest move is Al's 0.21 Å).", "The crystal lies above a mixture that has elemental Al, so Al's chemical potential in it may be above the element's, which would raise the energy by as much."]}, "run_times": {"this_property": ["The learned potential PET-OMat, relaxations of a supercell with a vacancy (55 atoms, 3 defect positions): 51 s on 16 vCPUs (AMD EPYC).", "r²SCAN relaxation in a fixed cell, 5 runs (3×3×3 k-mesh): from 24 s (55 atoms, 5 steps) to 30 s (55 atoms, 4 steps) on 16 vCPUs (AMD EPYC), summing to 2.2 min.", "r²SCAN single point, 13 runs: from 10 s (14 atoms, 768 k-points) to 2.1 min (55 atoms, 3×3×3 k-mesh, spin-polarised) on 16 vCPUs (AMD EPYC), summing to 16 min.", "r²SCAN single point (14 atoms, 108 k-points): 8 s on 4 vCPUs (AMD EPYC).", "Together these used 5.0 vCPU-hours.", "Its runs, timed or not, include those on the perfect crystal, but not any shared ones behind its element's energy."]}}